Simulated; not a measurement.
{"fragment": "Al(C2H5)I", "formula": "AlC2H5I", "face": "D0₂₃-ZrAl₃(110)", "about": "Part of a network of reactions for the thermal atomic layer deposition of ZrAl3 on itself. The slab was cut from the crystal at rev-vdW-DF2's lattice (a = 4.007, c = 17.296 Å), and is 8.6 Å thick, with its lowest 57% of atoms held and Al outermost. In rev-vdW-DF2 it had the lowest surface energy of 26 endings of 5 low-index faces that aren't polar, each in its smallest cell, at chemical potentials midway between those of the film's equilibria with its two neighbouring solids. In rev-vdW-DF2's tests of this slab with Cl, CO and an adatom, a finer k-mesh than the energies' moved an energy of adsorption by up to 0.03 eV (1.9%), a wider cell (where the site was the same) by 0.01 eV (0.7%), and more held layers by 0.05 eV (3.6%), where the percentages are of those energies' mean size. The film is taken to be this form of the crystal, though it may grow in another, or be amorphous.", "method": "Plane-wave PAW DFT. rev-vdW-DF2 made the structures and vibrations, from starts that learned potentials proposed, and r²SCAN+rVV10, optB88-vdW and RPBE are single points on those structures. optB88-vdW is close kin to rev-vdW-DF2, so their agreement shows little, and RPBE has no dispersion, so it binds large fragments too weakly. A star marks what is adsorbed. Each fragment is alone in its cell on a clean face, where a film that grows is crowded and rough. Energies are electronic, with no zero-point energy unless they say so. The slab is Al66Zr18, with its lowest 48 atoms held, in a cell of 1.47 nm² by 27.5 Å, with a dipole correction. Its k-mesh is 2×2 shifted for structures and 3×3 shifted for energies, which are extrapolated from a Gaussian smearing of 0.2 eV. Each energy had a search for lower electronic states. rev-vdW-DF2's also tested for a magnet, and the other methods have spin only where it found one. Free molecules and solids were relaxed in rev-vdW-DF2 too, in cells and meshes of their own, and each method has one cutoff for them and the slab. Atoms count as bonded within 1.22 times the sum of their covalent radii plus 0.1 Å, and hollows of different stacking aren't told apart. Wavenumbers are with the slab held still, so by the reduced mass the stretch of a bond to one of its atoms is too low, by up to about half where that atom is much the lighter.", "search": "The learned potential PET-MAD relaxed 112 starts, which were made by docking it at random sites. It then tried 64 changes to the lowest. Another learned potential relaxed 144 more starts. DFT relaxed 5 of the proposed structures.", "known_errors": ["Against 9 binding energies of H, O and small molecules on Ru, Rh and Ir, derived from measurements, the mean absolute error was 0.33 eV (29% of the mean size) in rev-vdW-DF2, 0.49 (43%) in r²SCAN+rVV10, 0.33 (29%) in optB88-vdW and 0.29 (25%) in RPBE. In rev-vdW-DF2, all of them were too strong. RPBE's error is mostly that of NH₃ and two alkanes, which it binds too weakly or not at all. In rev-vdW-DF2, 7 differences between them of over 0.2 eV (0.61 on average) were 25% off, and 100% had the right sign. So rev-vdW-DF2 missed our pass mark (0.2 eV and 25%, with differences under 50% off and 85% right in sign). Trends between faces are barely tested. No measured case had a halogen, a precursor or a large ligand, or was on Mo or a compound.", "In all 26 whole reactions that were checked against tabulated enthalpies (of metal halides, carbonyls and RuO₄), all four methods put the way from the gaseous precursor to the film too far uphill, by a mean 1.6 to 1.9 eV a molecule (47% to 57% of the mean size). Their spread doesn't show this error, and how it's shared among the steps is unknown.", "A random 75 early fragments were searched again, about three times as hard and from another seed. In rev-vdW-DF2 that found a state over 0.1 eV lower (3% of a mean formation energy) in 6 of them, by at most 0.8 eV. The larger ones among them had had about 50 to 65 starts on PET-MAD, where later ones have 112."], "first_starts_that_became_something_else_on_PET-MAD": {"Al(C2H5)* + I*": 35}, "formation_energy_eV": {"reaction": "Al(solid) + 2 CH4(g) + HI(g) → Al(C2H5)I* + 2 H2(g)", "rev-vdW-DF2": -1.0, "r²SCAN+rVV10": -0.93, "optB88-vdW": -1.13, "RPBE": -0.16, "range": "0.97 eV, 120% of their mean size (0.20 eV without RPBE)", "signs": "agree"}, "in_rev-vdW-DF2": {"bonded": "Al to 4 Al and 1 Zr; I to 1 Al", "bonds_to_the_slab_Å": {"Al1–Zr(s)": [2.78], "Al1–Al(s)": [2.89, 2.96, 3.03, 3.1], "I9–Al(s)": [2.75]}, "own_bonds_Å": {"Al1–C2": 1.99, "C2–H3": 1.1, "C2–H4": 1.11, "C2–C5": 1.54, "C5–H6": 1.1, "C5–H7": 1.1, "C5–H8": 1.1, "Al1–I9": 2.91}, "bader_charge_e": -0.55, "bader_charges_e": {"Al1": 0.87, "C2": -0.66, "H3": -0.0, "H4": -0.02, "C5": 0.03, "H6": -0.01, "H7": -0.01, "H8": -0.03, "I9": -0.72}, "work_function_eV": {"clean": 4.21, "with_it": 4.3}, "d_band_centre_of_the_bonded_atoms_when_clean_eV": 1.24, "largest_move_of_a_slab_atom_Å": 0.09, "poses_and_their_eV_above_it_on_the_structures_mesh": [["Al to 4 Al and 1 Zr; I to 1 Al", 0.0], ["Al to 4 Al and 1 Zr; I to 1 Al", 0.02]], "structure_Å": "Al1 0.00 0.00 1.29; C2 -1.15 -0.01 2.91; H3 -0.67 -0.65 3.67; H4 -2.10 -0.50 2.65; C5 -1.41 1.40 3.48; H6 -0.48 1.90 3.77; H7 -2.06 1.36 4.37; H8 -1.92 2.05 2.74; I9 2.53 0.30 2.68; Zr(s) 0.17 0.02 -1.49; Al(s) 2.65 -0.48 0.05; Al(s) 0.68 -2.51 0.03; Al(s) -2.48 0.58 -0.35; Al(s) -0.41 2.63 -0.29"}, "doubts": ["Some of these results are doubtful; see the notes after them."], "notes_on_the_results": {"doubts": ["In DFT 1 of its 5 starts didn't stay whole, and the lowest of those became Al(C2H5)* + I*, so this minimum may be a high and short-lived one, whose energy is no guide to how strongly the face binds it."]}, "run_times": ["a search for a fragment's poses with the learned potential PET-MAD (93 atoms): 772 s on 16 vCPUs (AMD EPYC).", "relaxations with a learned potential, and not DFT (93 atoms): 10 s on one shared H100.", "rev-vdW-DF2 relaxation of a slab, 6 runs (84 to 93 atoms): 34 to 274 s each on 16 vCPUs (AMD EPYC, Intel Xeon).", "rev-vdW-DF2 single point on a slab, with a search for lower electronic states, 3 runs (84 to 93 atoms): 20 to 343 s each on 16 vCPUs (AMD EPYC).", "r²SCAN+rVV10 single point on a slab, with a search for lower electronic states, 2 runs (84 to 93 atoms): 112 to 190 s each on 16 vCPUs (AMD EPYC).", "optB88-vdW single point on a slab, with a search for lower electronic states, 2 runs (84 to 93 atoms): 71 to 128 s each on 16 vCPUs (AMD EPYC, Intel Xeon).", "RPBE single point on a slab, with a search for lower electronic states, 2 runs (84 to 93 atoms): 30 to 40 s each on 16 vCPUs (AMD EPYC).", "rev-vdW-DF2 force constants of an adsorbate by finite differences in the DFT code, 2 runs (93 atoms): 348 to 969 s each on 16 vCPUs (AMD EPYC, Intel Xeon)."]}